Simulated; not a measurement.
{"formula": "KAgHgBr6", "space_group": "P1", "property": "Bader charges", "method": {"name": "r²SCAN+rVV10, with Bader's analysis of the density", "program": "our DFT code", "known_error": "In our tests on over 100 crystals, our DFT code's and VASP's mean charges of an element differed by 0.01 e in the median, and by about 0.3 e at most, in perchlorates, where our DFT code's match a calculation with all the electrons."}, "notes": ["Sites are numbered by element in the order of the structure's list, and are given only where an element's atoms differ by 0.05 e or more.", "A Bader charge is not an oxidation state: in a salt it's usually smaller, and in an alloy it also counts how the atoms share the space.", "Our own script averages the atoms' charges, and gives any maximum of the density on a bond between two like atoms of a non-metal or metalloid to those atoms.", "The values leave out spin–orbit coupling.", "The remaining notes are on the crystal's structure and ground state.", "The gap of a halide in r²SCAN+rVV10 is typically 25 to 35% too narrow, by our tests."], "caution": "The crystal's structure or ground state is in some doubt; see the notes after the results.", "structure": {"cell": {"a": 5.227, "b": 7.322, "c": 7.73, "alpha": 78.55, "beta": 84.23, "gamma": 74.64}, "sites": [["K", "1a", 0, 0, 0], ["Ag", "1a", 1.0076, 0.5452, 0.4315], ["Hg", "1a", 0.5042, 0.0489, 0.5102], ["Br", "1a", 0.3224, 0.4998, 0.1089], ["Br", "1a", 0.4175, 0.2179, 0.7659], ["Br", "1a", 0.6606, 0.6177, 0.9027], ["Br", "1a", 0.5613, 0.8441, 0.2797], ["Br", "1a", 1.0278, 0.7539, 0.6628], ["Br", "1a", 0.9437, 0.2353, 0.353]], "relaxed_in": "r²SCAN+rVV10", "starting_structure": "a calculated one from the Alexandria database"}, "values": {"mean_charges_e": {"K": 0.87, "Ag": 0.51, "Hg": 0.71, "Br": -0.35}, "charges_of_unlike_sites_e": {"Br1": -0.23, "Br2": -0.43, "Br3": -0.07, "Br4": -0.42, "Br5": -0.42, "Br6": -0.52}, "mean_basin_volumes_Å3": {"K": 23.0, "Ag": 24.3, "Hg": 23.6, "Br": 34.6}}, "ground_state": {"method": "r²SCAN+rVV10", "program": "our DFT code", "energy_above_hull_meV_per_atom": 57, "magnetic_order": "none"}, "notes_on_the_results": {"notes": ["The remaining notes are on the crystal's structure and ground state.", "The crystal's relaxation moved far from the starting structure."]}, "run_times": {"this_property": ["Our DFT code, r²SCAN+rVV10 single point with Bader charges (9 atoms, 140 k-points): 24 s on 16 vCPUs (Intel Xeon)."]}}